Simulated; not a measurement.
{"film": "amorphous InGaZnO₄", "defect": "an oxygen vacancy", "method": "Plane-wave PAW DFT in VASP 6.6.1, with the potentials In_d, Ga_d_GW, Zn, O and H, at 450 eV, in a periodic amorphous cell of about 72 metal atoms, made self-consistent at the one k-point (¼, ¼, ¼). Each run begins with a rough one in PBEsol, which in a charged cell gives a BRMIX warning, as it starts from neutral atoms. Every run is a single point at a structure that r²SCAN relaxed in our DFT code, in a cell that a learned potential had quenched. A defect's structure is a minimum from a search about one site. It needn't be the lowest there, nor its charge the stable one. The cell has one defect for about 100 O, and a uniform background cancels any charge. Its O are matched to the perfect film's by the least movement, which also names any vacant site, and a distance from the defect is from the nearest of that site and its H. The O K edge is the absorption of X-rays by one O's 1s electron, in the dipole approximation, as the mean of three polarisations. The cell is made self-consistent, without spin, with a whole 1s electron or half of one taken from that O and from the cell, in the meta-GGA r²SCAN or LAK. With that density held, the empty levels are found at four special k-points. A line's energy is its level, plus the cost in total energy of the whole hole in the same functional, plus one constant for each method, which puts crystalline ZnO's highest peak at 537.6 eV, the median of seven published spectra, which span 1.1 eV. Lines are Gaussians, 1 eV wide at half height, and there are no vibrations or excitations of a second electron. Everything is for 528 to 548 eV. The edge is where the cross-section first reaches 0.25 Mb, the mean energy is weighted by it, and a peak is a maximum that stands out by 3% of the highest. An initial-state shift is the depth of r²SCAN's 1s level with no hole, less the mean in the perfect cell. For that, the levels of the half of the atoms that lie furthest from the defect are aligned with the perfect cell's. The O is the hydroxyl's, or at a vacancy the one within 4 Å whose level the vacancy changes most, up or down. It's compared with the O at the same site of the perfect film. A film's spectrum would be the mean over all its O. The initial-state shifts aren't corrected for the charged defect's periodic images or background. In, Ga and Zn count as bonded to O within 2.65, 2.35 and 2.5 Å, and to H within 2.45, 2.2 and 2.25, and H to O within 1.3.", "film's_making": "The film is modelled by 8 cubic, periodic and stoichiometric cells of 168 atoms, with no surface and no hydrogen of their own. A learned potential cooled each from a melt, at 10 K/ps from 1,900 to 700 K, at no pressure. r²SCAN relaxed the cells to zero pressure, though a cube keeps a shear stress of about 1 GPa, and aged them: it put a vacancy (neutral, and +2) or a proton at each O, or a hydride beside each metal atom, relaxed, undid that and relaxed again, and kept any form that was over 0.04 eV lower with no O–O or metal–metal bond. A wider search can still find lower ones. A sputtered or ALD film isn't made so, and its structure may differ.", "known_errors": "At three sites in r²SCAN with a whole hole, a 3×3×3 mesh in place of the four k-points changed the cross-section by 1% on average, and moved the edge and peaks by at most 0.1 eV, though a faint peak can come or go. No larger cell was tried, and no second code has repeated a spectrum.", "lab_check": "Six measured peaks of crystalline β-Ga₂O₃, In₂O₃ and Mg(OH)₂ were compared with our nearest ones. On the scale that we had fixed beforehand, from the highest peaks of ZnO and MgO, r²SCAN's with a whole hole were 1.0 eV off on average, or 30% of the peaks' spacing, which misses our bar of 15%. That matched different peaks of MgO, so after seeing the spectra we set the scale here on ZnO alone. On it the miss is 0.5 eV (15%) with a whole hole in either functional, which is no fresh test. Half a hole does as well on the oxides, but gives no separate first peak in the hydroxide. The heights weren't checked, and we found no measured spectrum of a film like these or of a defect.", "series": "O K edges: oxygen vacancies in amorphous InGaZnO₄", "cell": {"name": "cell 1, site 94", "atoms_with_no_defect": "In24 Ga24 Zn24 O96", "side_Å": 12.93, "film's_density_g/cm³": 5.84}, "charge": "+2", "metals_about_the_vacant_site_in_the_perfect_film": "In3", "atoms_within_4_Å_of_the_defect_or_described_below,_by_their_numbers_in_this_cell,_xyz_in_Å": "the vacant site: 0.00 0.00 0.00; O 139: -0.14 -1.81 -0.90; O 153: 1.73 0.82 -0.74; In 13: 0.35 1.95 0.59; In 17: -1.74 -0.56 -1.24; In 3: 1.78 -1.27 -0.39; O 127: 0.52 0.81 2.35; O 166: -2.76 -0.38 0.65; O 162: 1.35 -2.10 1.60; Zn 51: 0.82 1.53 -2.45; O 86: -0.59 0.33 -2.99; O 121: 0.11 2.88 -1.28; In 2: 0.02 -1.17 2.93; O 126: -2.58 1.44 -1.29; O 94: -1.72 2.81 0.84; Ga 38: -2.93 1.40 1.26; O 76: -1.23 -2.53 2.07; O 164: 2.22 -1.37 -2.61; O 72: 3.48 1.05 1.34; Zn 65: -1.81 3.21 -1.21; O 101: 1.59 3.26 1.52; Zn 70: 0.36 -1.22 -3.75", "O": "atom 127", "is": "the most changed O within 4 Å", "neighbours_(and_how_many_O_each_metal_has)": "Zn at 2.02 Å (4 O), In at 2.11 Å (5 O), In at 2.12 Å (5 O), In at 2.27 Å (5 O)", "from_the_defect_Å": 2.54, "in_the_perfect_film": "Zn at 1.98 Å (4 O), In at 2.09 Å (5 O), In at 2.16 Å (5 O), In at 2.16 Å (5 O)", "moved_from_there_Å": 0.28, "initial-state_shift_in_r²SCAN_eV": 0.55, "of_which_the_change_from_the_perfect_film_eV": 0.45, "absorption_in_the_perfect_film": {"cross-section_in_Mb_at_every_0.5_eV_from_528_eV": {"r²SCAN, whole hole": "0.00 0.00 0.00 0.00 0.00 0.00 0.02 0.10 0.29 0.60 0.92 0.94 0.76 0.65 0.66 0.75 0.87 0.88 0.82 0.74 0.67 0.63 0.66 0.69 0.63 0.55 0.51 0.53 0.55 0.53 0.46 0.35 0.29 0.28 0.28 0.30 0.31 0.34 0.39 0.41 0.38", "r²SCAN, half a hole": "0.00 0.00 0.00 0.00 0.00 0.02 0.07 0.17 0.33 0.57 0.84 0.92 0.79 0.71 0.71 0.82 0.97 0.99 0.96 0.89 0.78 0.73 0.79 0.82 0.79 0.74 0.71 0.74 0.74 0.68 0.52 0.41 0.37 0.35 0.34 0.35 0.37 0.42 0.46 0.45 0.42", "LAK, whole hole": "0.00 0.00 0.00 0.00 0.00 0.01 0.03 0.11 0.31 0.61 0.90 0.90 0.73 0.64 0.66 0.76 0.88 0.84 0.75 0.68 0.62 0.58 0.63 0.67 0.61 0.54 0.50 0.51 0.53 0.51 0.44 0.35 0.30 0.28 0.28 0.29 0.31 0.34 0.39 0.41 0.37"}, "peaks_in_eV_(and_Mb)": {"r²SCAN, whole hole": "533.3 (0.98), 536.2 (0.90), 539.4 (0.70), 542.0 (0.55), 547.4 (0.41)", "r²SCAN, half a hole": "533.4 (0.93), 536.3 (1.00), 539.5 (0.82), 541.8 (0.75), 547.1 (0.46)", "LAK, whole hole": "533.2 (0.94), 536.1 (0.89), 539.4 (0.67), 542.0 (0.53), 547.4 (0.41)"}, "edge_eV": {"r²SCAN, whole hole": 531.92, "r²SCAN, half a hole": 531.77, "LAK, whole hole": 531.88}, "mean_energy_eV": {"r²SCAN, whole hole": 538.62, "r²SCAN, half a hole": 538.85, "LAK, whole hole": 538.61}}, "absorption_with_the_defect": {"cross-section_in_Mb_at_every_0.5_eV_from_528_eV": {"r²SCAN, whole hole": "0.00 0.00 0.00 0.00 0.01 0.05 0.15 0.24 0.40 0.60 0.82 0.95 0.82 0.67 0.66 0.75 0.87 0.98 1.02 0.87 0.67 0.55 0.54 0.52 0.43 0.37 0.35 0.39 0.47 0.50 0.47 0.41 0.30 0.26 0.27 0.29 0.33 0.35 0.35 0.36 0.35", "r²SCAN, half a hole": "0.00 0.00 0.00 0.00 0.02 0.10 0.21 0.33 0.45 0.60 0.80 0.92 0.85 0.72 0.74 0.84 0.97 1.16 1.20 1.05 0.83 0.75 0.76 0.67 0.54 0.47 0.48 0.56 0.62 0.62 0.57 0.44 0.35 0.32 0.33 0.35 0.37 0.39 0.39 0.38 0.38", "LAK, whole hole": "0.00 0.00 0.00 0.00 0.01 0.08 0.18 0.25 0.40 0.60 0.80 0.91 0.78 0.66 0.67 0.75 0.86 0.95 0.96 0.82 0.63 0.52 0.51 0.50 0.41 0.35 0.34 0.37 0.45 0.49 0.47 0.40 0.31 0.27 0.28 0.30 0.33 0.34 0.34 0.34 0.34"}, "peaks_in_eV_(and_Mb)": {"r²SCAN, whole hole": "533.5 (0.95), 536.8 (1.03), 542.4 (0.50)", "r²SCAN, half a hole": "533.5 (0.92), 536.8 (1.21), 542.3 (0.62)", "LAK, whole hole": "533.4 (0.91), 536.8 (0.97), 542.5 (0.49)"}, "edge_eV": {"r²SCAN, whole hole": 531.53, "r²SCAN, half a hole": 531.16, "LAK, whole hole": 531.51}, "mean_energy_eV": {"r²SCAN, whole hole": 538.27, "r²SCAN, half a hole": 538.4, "LAK, whole hole": 538.25}}, "change_from_the_perfect_film_eV": {"edge": {"r²SCAN, whole hole": -0.39, "r²SCAN, half a hole": -0.61, "LAK, whole hole": -0.37}, "mean energy": {"r²SCAN, whole hole": -0.35, "r²SCAN, half a hole": -0.45, "LAK, whole hole": -0.36}}, "run_times": ["r²SCAN ground state, with core levels and field gradients, in VASP, 2 runs (167 to 168 atoms): 577 to 814 s each on 16 vCPUs (AMD EPYC).", "r²SCAN single point with a core hole, and its absorption at that density, in VASP, 2 runs (167 to 168 atoms): 2,290 to 2,303 s each on 16 vCPUs (AMD EPYC, Intel Xeon).", "r²SCAN single point with half a core hole, and its absorption at that density, in VASP, 2 runs (167 to 168 atoms): 1,932 to 2,163 s each on 16 vCPUs (AMD EPYC, Intel Xeon).", "LAK single point with a core hole, and its absorption at that density, in VASP, 2 runs (167 to 168 atoms): 2,124 to 2,671 s each on 16 vCPUs (AMD EPYC, Intel Xeon).", "LAK ground state, with core levels and field gradients, in VASP, 2 runs (167 to 168 atoms): 547 to 1,067 s each on 16 vCPUs (AMD EPYC)."]}